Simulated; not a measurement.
{"material": "Ta₂Se on 3C-SiC(110)", "family": "contacts to silicon carbide", "design": {"semiconductor": "3C-SiC", "face": "(110)", "contact": "Ta2Se"}, "name": "Ta₂Se on 3C-SiC(110)", "semiconductor": "3C-SiC", "semiconductor_face": "(110)", "contact": "Ta2Se", "contact_structure": "relaxed from COD 1540056", "contact_space_group": "P4/nmm", "spin": "none, so any magnetic order is left out", "terminating_element": null, "segregated_element": null, "method": "Periodic cells of alternating semiconductor and contact, each with two interfaces and its own orientation of the contact, which takes the strain. The learned potential PET-MAD chose each cell's endings and arrangement. Our DFT code then relaxed all but the semiconductor's middle in r²SCAN (PAW, 480 eV). A barrier joins r²SCAN's Fermi level to the bulk's HSE06 band edges through the electrostatic potential in that middle, with spin–orbit coupling in the valence edge. It and the interface energy are means of the cell's two interfaces. The interface energy is against the bulk semiconductor and the strained contact, whose strain energy is the learned potential's, at the chemical potentials given, which are in the middle of any range that is left free, and against the pure element for any added atoms. That with no reservoir has each cell at the potentials that favour it least, of those that the two crystals allow. A relaxation has settled once its forces are under 0.12 eV/Å and the next step promises under 0.03 eV, or once they are under 0.35 eV/Å and two steps have gained under 0.03 eV.", "check_against_measurements": {"summary": "This method failed its comparison with measurements on such contacts. Against 8 published barriers of cleanly laid or reacted contacts on bare 6H-SiC, it was 0.39 eV off (root mean square), and 0.18 eV too high on average. Seven more, on oxygen-covered 3C-SiC, were 0.71 eV too low. Over all 15, the difference between two contacts was 0.51 eV off, which is worse than the 0.41 eV of predicting none, and had the right sign in only 12 of 23 pairs that differ by 0.2 eV or more. Most compounds, and interface energies, are unchecked. The calculated gaps are 0.11 to 0.14 eV under the measured ones in Hara's thesis (Kyoto University). So these values are this method's, and aren't known to be a real contact's.", "properties": {}}, "notes": ["with one cell, the barrier is that of the arrangement found, and another search could give a different one", "every interface is clean and at 0 K; the search lets the outer 3 to 4 Å of each crystal mix, which for a reactive metal can take up most or all of the contact, as that may be only 11 Å thick", "the search is short and can miss the lowest arrangement, and the barriers have no image lowering or band bending", "the k-mesh is shifted to leave out the zone's centre, so states at a band's very edge aren't sampled; a negative barrier means that the Fermi level lies in the band, and its size is rough", "VASP supplied the band edges' small steps from the k-mesh to the true extrema, and the spin–orbit shift"], "caution": "Some of these results are doubtful; see the notes after them.", "electron_barrier_eV": 0.0, "hole_barrier_eV": 2.22, "hse06_band_gap_eV": 2.22, "interface_energy_J_per_m2": 1.65, "interface_energy_with_no_reservoir_J_per_m2": 2.17, "values_are": "means over the cells", "cells_without_a_result": 0, "barrier_standard_error_eV": 0.27, "barrier_standard_error_is": "from the 0.27 eV by which such a contact's cells usually scatter", "chemical_potentials_against_the_elements_eV": {"Si": -0.36, "C": -0.36, "Ta": -0.39, "Se": -0.79}, "cells": [{"contact_face": "(001)", "contact_strains_percent": [2.0, -3.9], "area_angstrom2": 67.0, "formula": "C65Se24Si65Ta37", "electron_barrier_eV": 0.0, "hole_barrier_eV": 2.22, "interface_energy_J_per_m2": 1.65, "k_mesh": [4, 4, 1], "largest_force_eV_per_angstrom": 0.133, "relaxation_settled": true, "thickest_mixed_layer_angstrom": 0.0, "contact_atoms": 61, "contact_atoms_over_3.6_angstrom_from_the_semiconductors": 40, "structure_from_the_learned_potential": {"lattice_angstrom": [[-6.157, 4.354, 0.0], [-3.079, -8.707, 0.0], [-0.735, -1.086, 39.405]], "species": ["Se", "Se", "Se", "Se", "Se", "Se", "Ta", "Ta", "Ta", "Ta", "Ta", "Ta", "Ta", "C", "Si", "C", "Si", "C", "Si", "C", "C", "Si", "Si", "C", "Si", "Si", "C", "Si", "Si", "Si", "C", "C", "C", "C", "C", "C", "Si", "C", "C", "Si", "Si", "Si", "Si", "Si", "C", "Si", "C", "Si", "C", "Si", "C", "Si", "C", "Si", "C", "Si", "C", "Si", "C", "Si", "C", "Si", "C", "Si", "C", "Si", "C", "Si", "C", "Si", "C", "Si", "C", "Si", "C", "Si", "C", "Si", "C", "Si", "C", "Si", "C", "Si", "C", "Si", "C", "Si", "C", "Si", "C", "Si", "C", "Si", "C", "Si", "C", "Si", "C", "Si", "C", "Si", "C", "Si", "C", "Si", "C", "Si", "C", "Si", "C", "Si", "C", "Si", "C", "Si", "C", "Si", "C", "Si", "C", "Si", "C", "C", "Si", "C", "Si", "C", "Si", "Si", "Si", "C", "C", "Si", "C", "C", "C", "Si", "Si", "C", "Si", "C", "Si", "Ta", "Ta", "Ta", "Se", "Ta", "Ta", "Ta", "Se", "Se", "Se", "Se", "Se", "Se", "Se", "Se", "Se", "Se", "Se", "Ta", "Ta", "Ta", "Ta", "Ta", "Ta", "Ta", "Ta", "Ta", "Ta", "Ta", "Ta", "Ta", "Ta", "Ta", "Ta", "Ta", "Ta", "Ta", "Ta", "Ta", "Ta", "Ta", "Ta", "Se", "Se", "Se", "Se", "Se", "Se"], "cartesian_positions_angstrom": [[-8.81, -3.249, -14.055], [-2.941, -0.803, -13.857], [-4.46, 2.257, -13.313], [-7.392, 0.669, -13.22], [-5.62, -2.482, -12.912], [-4.34, -5.644, -12.573], [-1.397, 0.414, -12.256], [-4.835, -0.06, -12.153], [-7.644, -4.175, -12.034], [-8.034, -1.5, -11.884], [-3.073, -2.385, -11.672], [-6.263, 2.237, -11.315], [-6.263, -6.454, -11.009], [-7.648, -3.078, -10.1], [-3.112, -0.253, -10.061], [-4.711, 1.01, -10.042], [-6.012, -4.102, -10.037], [-1.646, 1.037, -10.02], [-6.311, -0.129, -10.003], [-4.391, -3.228, -9.993], [-1.556, -3.16, -9.98], [-3.066, -8.526, -9.982], [-2.969, -4.428, -9.93], [-6.166, -5.453, -8.589], [-4.656, 2.165, -8.501], [-4.618, -6.543, -8.495], [-6.162, 3.284, -8.522], [-7.677, -2.184, -8.472], [-4.573, -2.2, -8.464], [-1.557, -2.147, -8.433], [-6.143, -1.122, -8.432], [-3.068, -5.49, -8.401], [-3.089, -1.088, -8.396], [-4.621, 1.106, -6.943], [-4.622, -7.614, -6.942], [-7.69, -3.29, -6.947], [-6.158, -4.372, -6.961], [-4.623, -3.289, -6.927], [-1.532, -3.264, -6.922], [-6.152, -0.002, -6.917], [-3.079, -8.699, -6.932], [-3.084, 0.019, -6.907], [-3.078, -4.361, -6.901], [-4.622, -2.184, -5.385], [-6.157, -5.447, -5.411], [-4.621, 2.183, -5.387], [-6.155, -1.09, -5.389], [-1.543, -2.175, -5.379], [-3.072, -5.45, -5.379], [-4.613, -6.53, -5.386], [-3.084, -1.086, -5.388], [-7.69, -2.185, -5.389], [-6.162, 3.269, -5.401], [-3.079, 0.0, -3.848], [-4.618, -3.265, -3.848], [-6.157, -4.354, -3.848], [-4.618, 1.088, -3.848], [0.0, 0.0, -3.848], [-1.539, -3.265, -3.848], [-3.079, -4.354, -3.848], [-1.539, 1.088, -3.848], [-6.157, 0.0, -3.848], [-7.696, -3.265, -3.848], [-4.618, -6.531, -2.309], [-3.079, -1.088, -2.309], [-4.618, -2.177, -2.309], [-6.157, -5.442, -2.309], [-7.696, -2.177, -2.309], [-6.157, 3.265, -2.309], [-1.539, -2.177, -2.309], [-3.079, -5.442, -2.309], [-4.618, 2.177, -2.309], [-6.157, -1.088, -2.309], [-3.079, -4.354, -0.77], [-1.539, 1.088, -0.77], [-3.079, 0.0, -0.77], [-4.618, -3.265, -0.77], [-6.157, 0.0, -0.77], [-7.696, -3.265, -0.77], [0.0, 0.0, -0.77], [-1.539, -3.265, -0.77], [-6.157, -4.354, -0.77], [-4.618, 1.088, -0.77], [-1.539, -2.177, 0.77], [-3.079, -5.442, 0.77], [-4.618, -6.531, 0.77], [-3.079, -1.088, 0.77], [-4.618, 2.177, 0.77], [-6.157, -1.088, 0.77], [-7.696, -2.177, 0.77], [-6.157, 3.265, 0.77], [-4.618, -2.177, 0.77], [-6.157, -5.442, 0.77], [0.0, 0.0, 2.309], [-1.539, -3.265, 2.309], [-3.079, -4.354, 2.309], [-1.539, 1.088, 2.309], [-6.157, -4.354, 2.309], [-4.618, 1.088, 2.309], [-6.157, 0.0, 2.309], [-7.696, -3.265, 2.309], [-3.079, 0.0, 2.309], [-4.618, -3.265, 2.309], [-7.696, -2.177, 3.848], [-6.157, 3.265, 3.848], [-1.539, -2.177, 3.848], [-3.079, -5.442, 3.848], [-4.618, -2.177, 3.848], [-6.157, -5.442, 3.848], [-4.618, 2.177, 3.848], [-6.157, -1.088, 3.848], [-4.618, -6.531, 3.848], [-3.079, -1.088, 3.848], [-6.153, 0.011, 5.362], [-7.709, -3.279, 5.38], [-0.001, -0.022, 5.428], [-1.534, -3.253, 5.399], [-3.078, -0.014, 5.406], [-4.614, -3.262, 5.383], [-6.166, -4.351, 5.358], [-4.614, 1.08, 5.394], [-3.075, -4.339, 5.364], [-1.539, 1.065, 5.414], [-6.153, -1.096, 6.849], [-7.684, -2.153, 6.883], [-3.074, -5.434, 6.868], [-4.598, -6.5, 6.906], [-6.167, -5.482, 6.883], [-4.643, -2.182, 6.918], [-4.617, 2.142, 6.938], [-1.546, -2.207, 6.965], [-3.072, -1.112, 7.027], [-6.158, 3.245, 7.049], [-6.226, -4.316, 8.304], [-7.572, -3.112, 8.421], [-4.665, 1.015, 8.454], [-4.681, -3.284, 8.461], [-2.963, 0.178, 8.477], [-3.177, -4.535, 8.495], [-1.567, -3.354, 8.516], [-6.169, -0.262, 8.511], [-4.567, -7.369, 8.544], [-3.001, -8.418, 8.608], [-6.147, 2.277, 9.436], [-3.21, -2.101, 9.636], [-6.136, -2.383, 10.17], [-6.801, -5.241, 10.364], [-4.367, -6.24, 10.4], [-4.48, 0.24, 10.575], [-1.667, -4.397, 10.63], [-1.306, -1.971, 11.55], [-4.162, -3.785, 11.578], [-8.417, -2.431, 11.633], [-2.526, 0.98, 12.065], [-5.9, -0.774, 12.329], [-2.027, -4.379, 15.166], [-6.639, -2.932, 15.17], [-5.101, -5.828, 15.171], [-0.478, -0.022, 15.157], [-5.1, 1.432, 15.169], [-3.554, -1.478, 15.159], [-5.867, -0.75, 16.414], [-4.328, -3.651, 16.412], [-2.79, -6.558, 16.411], [-7.408, -5.104, 16.413], [-2.788, 0.7, 16.411], [-1.25, -2.199, 16.412], [-2.015, -4.38, 18.036], [-6.633, -2.928, 18.039], [-5.094, -5.833, 18.037], [-0.478, -0.027, 18.032], [-5.094, 1.423, 18.037], [-3.556, -1.476, 18.035], [-5.862, -0.752, 19.588], [-4.324, -3.654, 19.583], [-2.786, -6.56, 19.583], [-7.404, -5.107, 19.585], [-2.785, 0.695, 19.588], [-1.246, -2.201, 19.583], [-2.015, -4.375, 21.201], [-6.634, -2.928, 21.21], [-5.097, -5.831, 21.204], [-0.477, -0.024, 21.211], [-5.096, 1.43, 21.207], [-3.554, -1.476, 21.211], [-5.864, -0.75, 22.458], [-4.326, -3.658, 22.45], [-2.779, -6.547, 22.445], [-7.399, -5.101, 22.462], [-2.788, 0.706, 22.462], [-1.243, -2.204, 22.463]]}, "structure_relaxed_in_r2scan": {"lattice_angstrom": [[-6.157, 4.354, 0.0], [-3.079, -8.707, 0.0], [-0.879, -1.015, 39.208]], "species": ["Se", "Se", "Se", "Se", "Se", "Se", "Ta", "Ta", "Ta", "Ta", "Ta", "Ta", "Ta", "C", "Si", "C", "Si", "C", "Si", "C", "C", "Si", "Si", "C", "Si", "Si", "C", "Si", "Si", "Si", "C", "C", "C", "C", "C", "C", "Si", "C", "C", "Si", "Si", "Si", "Si", "Si", "C", "Si", "C", "Si", "C", "Si", "C", "Si", "C", "Si", "C", "Si", "C", "Si", "C", "Si", "C", "Si", "C", "Si", "C", "Si", "C", "Si", "C", "Si", "C", "Si", "C", "Si", "C", "Si", "C", "Si", "C", "Si", "C", "Si", "C", "Si", "C", "Si", "C", "Si", "C", "Si", "C", "Si", "C", "Si", "C", "Si", "C", "Si", "C", "Si", "C", "Si", "C", "Si", "C", "Si", "C", "Si", "C", "Si", "C", "Si", "C", "Si", "C", "Si", "C", "Si", "C", "Si", "C", "Si", "C", "C", "Si", "C", "Si", "C", "Si", "Si", "Si", "C", "C", "Si", "C", "C", "C", "Si", "Si", "C", "Si", "C", "Si", "Ta", "Ta", "Ta", "Se", "Ta", "Ta", "Ta", "Se", "Se", "Se", "Se", "Se", "Se", "Se", "Se", "Se", "Se", "Se", "Ta", "Ta", "Ta", "Ta", "Ta", "Ta", "Ta", "Ta", "Ta", "Ta", "Ta", "Ta", "Ta", "Ta", "Ta", "Ta", "Ta", "Ta", "Ta", "Ta", "Ta", "Ta", "Ta", "Ta", "Se", "Se", "Se", "Se", "Se", "Se"], "cartesian_positions_angstrom": [[-8.73, -3.121, -14.058], [-2.903, -0.76, -13.793], [-4.552, 2.267, -13.26], [-7.421, 0.679, -13.255], [-5.581, -2.453, -12.924], [-4.456, -5.63, -12.606], [-1.323, 0.45, -12.19], [-4.829, -0.034, -12.109], [-7.666, -4.121, -12.011], [-8.132, -1.464, -11.927], [-3.09, -2.467, -11.727], [-6.346, 2.244, -11.263], [-6.29, -6.421, -10.978], [-7.645, -3.037, -10.099], [-3.082, -0.256, -10.096], [-4.726, 1.004, -10.027], [-6.017, -4.09, -10.047], [-1.632, 1.057, -10.021], [-6.307, -0.148, -9.996], [-4.406, -3.238, -9.993], [-1.564, -3.187, -9.957], [-3.038, -8.516, -9.972], [-2.986, -4.463, -9.95], [-6.17, -5.445, -8.574], [-4.65, 2.162, -8.503], [-4.613, -6.533, -8.491], [-6.156, 3.284, -8.508], [-7.686, -2.168, -8.465], [-4.573, -2.204, -8.472], [-1.554, -2.155, -8.434], [-6.143, -1.122, -8.418], [-3.075, -5.48, -8.387], [-3.081, -1.088, -8.417], [-4.619, 1.105, -6.942], [-4.622, -7.612, -6.939], [-7.691, -3.283, -6.941], [-6.16, -4.366, -6.962], [-4.625, -3.281, -6.92], [-1.535, -3.266, -6.914], [-6.151, -0.001, -6.921], [-3.078, -8.696, -6.932], [-3.081, 0.018, -6.923], [-3.084, -4.36, -6.901], [-4.623, -2.182, -5.389], [-6.155, -5.446, -5.406], [-4.618, 2.183, -5.393], [-6.155, -1.088, -5.383], [-1.543, -2.176, -5.384], [-3.073, -5.447, -5.37], [-4.613, -6.529, -5.391], [-3.084, -1.085, -5.389], [-7.692, -2.181, -5.391], [-6.161, 3.268, -5.396], [-3.079, 0.0, -3.848], [-4.618, -3.265, -3.848], [-6.157, -4.354, -3.848], [-4.618, 1.088, -3.848], [0.0, 0.0, -3.848], [-1.539, -3.265, -3.848], [-3.079, -4.354, -3.848], [-1.539, 1.088, -3.848], [-6.157, 0.0, -3.848], [-7.696, -3.265, -3.848], [-4.618, -6.531, -2.309], [-3.079, -1.088, -2.309], [-4.618, -2.177, -2.309], [-6.157, -5.442, -2.309], [-7.696, -2.177, -2.309], [-6.157, 3.265, -2.309], [-1.539, -2.177, -2.309], [-3.079, -5.442, -2.309], [-4.618, 2.177, -2.309], [-6.157, -1.088, -2.309], [-3.079, -4.354, -0.77], [-1.539, 1.088, -0.77], [-3.079, 0.0, -0.77], [-4.618, -3.265, -0.77], [-6.157, 0.0, -0.77], [-7.696, -3.265, -0.77], [0.0, 0.0, -0.77], [-1.539, -3.265, -0.77], [-6.157, -4.354, -0.77], [-4.618, 1.088, -0.77], [-1.539, -2.177, 0.77], [-3.079, -5.442, 0.77], [-4.618, -6.531, 0.77], [-3.079, -1.088, 0.77], [-4.618, 2.177, 0.77], [-6.157, -1.088, 0.77], [-7.696, -2.177, 0.77], [-6.157, 3.265, 0.77], [-4.618, -2.177, 0.77], [-6.157, -5.442, 0.77], [0.0, 0.0, 2.309], [-1.539, -3.265, 2.309], [-3.079, -4.354, 2.309], [-1.539, 1.088, 2.309], [-6.157, -4.354, 2.309], [-4.618, 1.088, 2.309], [-6.157, 0.0, 2.309], [-7.696, -3.265, 2.309], [-3.079, 0.0, 2.309], [-4.618, -3.265, 2.309], [-7.696, -2.177, 3.848], [-6.157, 3.265, 3.848], [-1.539, -2.177, 3.848], [-3.079, -5.442, 3.848], [-4.618, -2.177, 3.848], [-6.157, -5.442, 3.848], [-4.618, 2.177, 3.848], [-6.157, -1.088, 3.848], [-4.618, -6.531, 3.848], [-3.079, -1.088, 3.848], [-6.152, 0.015, 5.378], [-7.712, -3.271, 5.376], [-0.002, -0.021, 5.434], [-1.533, -3.252, 5.399], [-3.078, -0.008, 5.402], [-4.62, -3.26, 5.378], [-6.172, -4.346, 5.364], [-4.614, 1.086, 5.386], [-3.076, -4.334, 5.374], [-1.539, 1.069, 5.398], [-6.151, -1.091, 6.87], [-7.691, -2.144, 6.894], [-3.076, -5.418, 6.868], [-4.593, -6.494, 6.895], [-6.163, -5.473, 6.872], [-4.639, -2.182, 6.92], [-4.608, 2.144, 6.939], [-1.553, -2.219, 6.984], [-3.07, -1.109, 6.986], [-6.158, 3.238, 7.041], [-6.21, -4.323, 8.305], [-7.577, -3.125, 8.41], [-4.644, 1.015, 8.446], [-4.686, -3.261, 8.471], [-2.932, 0.139, 8.479], [-3.253, -4.586, 8.536], [-1.58, -3.332, 8.538], [-6.147, -0.276, 8.551], [-4.563, -7.411, 8.483], [-3.002, -8.436, 8.604], [-6.135, 2.266, 9.412], [-3.264, -2.107, 9.721], [-6.135, -2.449, 10.211], [-6.777, -5.22, 10.364], [-4.448, -6.344, 10.397], [-4.385, 0.305, 10.594], [-1.65, -4.386, 10.61], [-1.333, -1.971, 11.535], [-4.12, -3.848, 11.605], [-8.426, -2.422, 11.572], [-2.556, 0.988, 12.176], [-5.865, -0.768, 12.28], [-2.008, -4.367, 15.141], [-6.625, -2.924, 15.148], [-5.078, -5.814, 15.15], [-0.459, -0.017, 15.143], [-5.079, 1.442, 15.143], [-3.539, -1.469, 15.14], [-5.855, -0.738, 16.364], [-4.311, -3.638, 16.381], [-2.775, -6.544, 16.374], [-7.384, -5.098, 16.385], [-2.772, 0.709, 16.368], [-1.229, -2.195, 16.373], [-2.002, -4.369, 18.015], [-6.622, -2.919, 18.017], [-5.081, -5.823, 18.018], [-0.464, -0.018, 18.018], [-5.082, 1.433, 18.018], [-3.542, -1.466, 18.017], [-5.852, -0.743, 19.558], [-4.312, -3.645, 19.556], [-2.773, -6.549, 19.552], [-7.393, -5.096, 19.56], [-2.772, 0.704, 19.558], [-1.235, -2.191, 19.559], [-2.003, -4.361, 21.194], [-6.617, -2.926, 21.2], [-5.083, -5.828, 21.192], [-0.458, -0.023, 21.214], [-5.087, 1.435, 21.205], [-3.547, -1.471, 21.208], [-5.859, -0.744, 22.434], [-4.319, -3.655, 22.429], [-2.766, -6.537, 22.408], [-7.382, -5.1, 22.441], [-2.78, 0.709, 22.428], [-1.235, -2.199, 22.443]]}}], "notes_on_the_results": {"notes": ["at electron barriers under 0.02 eV the Fermi level is inside r²SCAN's own conduction band, whose electrons may hold the barrier up", "the search could add or remove atoms at the chemical potentials given, as if from a reservoir, and the interface energy includes what that gained; had the two crystals been their only source, with pure elements left over, the same cells would give 2.17 J/m², or less if those elements reacted in turn"]}, "run_times": ["structure search with the learned potential PET-MAD (191 atoms): 638 s on 16 vCPUs (Intel Xeon).", "r²SCAN relaxation in our DFT code (191 atoms): 375 s on 16 vCPUs (Intel Xeon).", "r²SCAN single point in our DFT code (191 atoms): 1,123 s on 16 vCPUs (Intel Xeon)."]}